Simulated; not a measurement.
{"formula": "C6H20Cl2N4O4S", "space_group": "C2/c", "property": "refractive index and optical absorption", "method": {"name": "r²SCAN+rVV10 by independent particles, moved to HSE06's gap, without excitons, local fields, phonons or spin–orbit coupling", "program": "dft", "known_error": "In our tests on three crystals of molecules or rare-gas atoms the refractive index was 6 to 9% too high, partly because their relaxed cells are denser than the measured ones."}, "notes": ["The onsets rest on HSE06's gap, which is too narrow in such crystals, and leave out excitons, which lower a real edge and so take back much of that error, or reverse it. In our two tests, that gap lay 0.3 and 0.4 eV above the measured edge of absorption.", "The remaining notes are on the crystal's structure and ground state.", "In a crystal of molecules, the gap in r²SCAN+rVV10 was typically 35 to 45% narrower than by G₀W₀ in our tests."], "caution": "Some of these results are doubtful; see the notes after them.", "values": {"refractive_index_at_long_wavelengths": 1.59, "electronic_permittivity": 2.52, "refractive_index_at_589_nm": 1.6, "refractive_index_at_589_nm_by_polarisation": {"at 31° from c": 1.57, "along b": 1.61, "at 31° from a": 1.62}, "birefringence_at_long_wavelengths": 0.04, "birefringence_at_589_nm": 0.043, "abbe_number": 72, "onset_of_direct_absorption_at_1_per_μm_eV": 6.3, "onset_above_band_gap_eV": 0.55, "onset_of_direct_absorption_at_10_per_μm_eV": 8.58, "direct_absorption_at_589_nm_per_μm": 0, "efficiency_of_an_ideal_solar_cell_0.5_μm_thick_by_direct_absorption_percent": 0.0}, "structure": {"cell": {"a": 11.586, "b": 17.292, "c": 6.542, "beta": 90.03}, "sites": [["C", "8f", 0.1671, 0.0628, 0.2665], ["C", "8f", 0.176, 0.3691, 0.9127], ["C", "8f", 0.2025, 0.348, 0.5434], ["H", "8f", 0.1077, 0.2021, 0.3396], ["H", "8f", 0.1093, 0.0679, 0.397], ["H", "8f", 0.1203, 0.0595, 0.1225], ["H", "8f", 0.123, 0.42, 0.8896], ["H", "8f", 0.1251, 0.195, 0.0904], ["H", "8f", 0.1239, 0.3167, 0.9089], ["H", "8f", 0.15, 0.2966, 0.5661], ["H", "8f", 0.2231, 0.0128, 0.2839], ["H", "8f", 0.2252, 0.3733, 0.054], ["H", "8f", 0.231, 0.1577, 0.5733], ["O", "8f", 0.0166, 0.211, 0.5677], ["O", "8f", 0.1037, 0.1117, 0.7811], ["N", "8f", 0.1688, 0.2034, 0.2251], ["N", "8f", 0.2387, 0.1349, 0.2574], ["S", "4e", 0, 0.8399, 0.25], ["Cl", "8f", 0.1096, 0.4242, 0.4659]], "relaxed_in": "r²SCAN+rVV10", "starting_structure": "a measured one from the Crystallography Open Database"}, "ground_state": {"method": "r²SCAN+rVV10", "program": "dft", "energy_above_hull_meV_per_atom": 286, "magnetic_order": "none"}, "notes_on_the_results": {"notes": ["Every transition is moved up by 1.31 eV, which makes the least direct gap 5.78 eV, as in HSE06. The band gap in HSE06 is 5.75 eV, and without phonons nothing is absorbed between the two.", "The transition across r²SCAN+rVV10's least direct gap, at Γ, is weak: its Kane energy 2|p|²/m is 0.02 eV, as a mean over polarisations. That is summed over the 2 transitions within about 0.03 eV of the lowest. No transition at that point up to 3.0 eV higher has a mean Kane energy of 1 eV.", "Direct absorption that is under 1 per μm, but can still matter in a thick piece, begins at the least direct gap of 5.78 eV.", "Some polarisation reaches 1 per μm at 5.90 eV, but from 6.43 to 6.75 eV none does, and only at 7.55 eV do they all. The first polarisation lies at 36° from a and the last at 38° from c, 88° apart. In between, the strongest absorption falls back to 0.12 per μm, at 6.55 eV.", "Up to 13 eV, the mean ε₂, smoothed by 0.1 eV, has peaks of 3.3 at 10.9 eV and 3.1 at 12.0 eV.", "A weaker band lies below the main absorption, and the onset at 1 per μm may be either's."]}, "run_times": {"this_property": ["HSE06 single point with band energies (74 atoms, 12 k-points, bands at 3 k-points): 37 s on 32 vCPUs (Intel Xeon).", "r²SCAN+rVV10 single point with independent-particle optics (74 atoms, 36 k-points, 275 bands, k·p interpolation between the k-points): 42 s on 16 vCPUs (Intel Xeon).", "r²SCAN+rVV10 single point with independent-particle optics (74 atoms, 36 k-points, 1 k-point for the optics, 108 empty bands): 61 s on 16 vCPUs (Intel Xeon).", "Together these used 47 vCPU-minutes."]}}